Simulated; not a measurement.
{"formula": "FeZrF6", "space_group": "P-1", "property": "refractive index and optical absorption", "method": {"name": "r²SCAN+U by independent particles, moved to HSE06's gap, without excitons, local fields, phonons or spin–orbit coupling", "program": "dft", "known_error": "We have no test on magnets, and in our tests on 54 other crystals with direct gaps over 1.2 eV, it missed the refractive index measured below the gap by 3% on average."}, "notes": ["In a magnet one shift for all transitions is crude, and those within an ion's own shell, which colour many such crystals, are missing.", "The onsets share the error of HSE06's gap. In our tests on 44 magnetic insulators of 3d metals, HSE06 missed the measured gap, mostly an edge of absorption, by 0.7 eV on average, and was usually too wide.", "The remaining notes are on the crystal's structure and ground state.", "In our tests on five chlorides and bromides, the gap in r²SCAN with a U was up to 1.5 eV too narrow. We have tested no fluoride, whose gap may be several eV too narrow.", "r²SCAN+U can choose the wrong magnetic order, or give one to a crystal that really has none.", "With a U, an order of the d orbitals can distort a crystal far more than it really does."], "structure": {"cell": {"a": 5.451, "b": 5.504, "c": 5.688, "alpha": 90.54, "beta": 118.14, "gamma": 119.57}, "sites": [["Fe", "1a", 0, 0, 0], ["Zr", "1g", 0, 0.5, 0.5], ["F", "2i", 0.0838, 0.8358, 0.7475], ["F", "2i", 0.0942, 0.7474, 0.2575], ["F", "2i", 0.4906, 0.6542, 0.7452]], "relaxed_in": "r²SCAN+U (U = 2.5 eV on Fe)", "starting_structure": "a calculated one from the Materials Project"}, "values": {"refractive_index_at_long_wavelengths": 1.49, "electronic_permittivity": 2.22, "refractive_index_at_589_nm": 1.51, "refractive_index_at_589_nm_by_polarisation": {"at 37° from b": 1.49, "at 42° from a": 1.51, "at 44° from c": 1.51}, "birefringence_at_long_wavelengths": 0.02, "birefringence_at_589_nm": 0.024, "abbe_number": 49, "onset_of_direct_absorption_at_1_per_μm_eV": 4.27, "onset_above_band_gap_eV": 0.35, "onset_of_direct_absorption_at_10_per_μm_eV": 4.39, "direct_absorption_at_589_nm_per_μm": 0, "efficiency_of_an_ideal_solar_cell_0.5_μm_thick_by_direct_absorption_percent": 0.0}, "ground_state": {"method": "r²SCAN+U", "program": "dft", "energy_above_hull_meV_per_atom": 20, "magnetic_order": "antiferromagnetic"}, "notes_on_the_results": {"notes": ["Every transition is moved up by 0.70 eV, which makes the least direct gap 3.94 eV, as in HSE06. That is also its band gap, to within 0.02 eV.", "The transition across r²SCAN+U's least direct gap is forbidden or nearly so: its Kane energy 2|p|²/m is under 0.01 eV. No transition at that point up to 3.0 eV higher has a mean Kane energy of 1 eV.", "Direct absorption that is under 1 per μm, but can still matter in a thick piece, begins at the least direct gap of 3.94 eV.", "Some polarisation reaches 1 per μm at 4.16 eV, and at 4.31 eV all of them do, a spread of 0.15 eV.", "Up to 11 eV, the mean ε₂, smoothed, has peaks of 0.49 at 4.4 eV, 0.52 at 6.5 eV, 0.38 at 8.0 eV and 4.0 at 9.0 eV.", "The remaining notes are on the crystal's structure and ground state.", "The crystal's relaxation began in space group R-3 with 8 atoms in the primitive cell, and didn't keep that symmetry."]}, "run_times": {"this_property": ["HSE06 single point with band energies (16 atoms, 24 k-points, bands at 4 k-points, spin-polarised): 7.5 min on 16 vCPUs (Intel Xeon).", "r²SCAN+U single point with independent-particle optics, 2 runs (16 atoms, 196 k-points, spin-polarised): 36 s (1 k-point for the optics, 47 empty bands) and 27 min (72 empty bands) on 16 vCPUs (AMD EPYC).", "Together these used 9.3 vCPU-hours."]}}